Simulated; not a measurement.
{"formula": "Rb2LaUTe4", "space_group": "P2/m", "property": "band gap", "method": {"name": "HSE06, without phonons or spin–orbit coupling", "program": "dft", "known_error": "We have no test on such magnets, and in our tests on four magnetic dioxides of actinides HSE06 missed the measured gap by 0.3 eV on average."}, "notes": ["Spin–orbit coupling, which is left out, splits the 5f bands of uranium, and may change this gap markedly.", "HSE06 with spin–orbit coupling isn't set up here for magnets.", "Coordinates of k are in the reciprocal axes of the conventional cell.", "The remaining notes are on the crystal's structure and ground state.", "A partly filled 5f shell has several states in r²SCAN, and a calculation can end in one that is up to 0.1 eV per atom above the lowest, with another gap and another ranking of the magnetic orders.", "The ground state's moments on uranium are the spins alone, without the orbital moments that spin–orbit coupling brings. The real moments on uranium, and their order, may be quite different, or they may vanish.", "The ground state's two gaps alone don't show whether spin–orbit coupling has inverted the bands.", "r²SCAN+rVV10 can choose the wrong magnetic order, or give one to a crystal that really has none."], "caution": "The crystal's structure or ground state is in some doubt; see the notes after the results.", "structure": {"cell": {"a": 8.092, "b": 4.67, "c": 8.847, "beta": 107.74}, "sites": [["Rb", "1a", 0, 0, 0], ["Rb", "1e", 0.5, 0.5, 0], ["La", "1f", 0, 0.5, 0.5], ["U", "1g", 0.5, 0, 0.5], ["Te", "2m", 0.2401, 0, 0.7097], ["Te", "2n", 0.2675, 0.5, 0.2919]], "relaxed_in": "r²SCAN+rVV10", "starting_structure": "a calculated one from the Alexandria database"}, "values": {"band_gap_eV": 1.25, "gap_type": "direct", "valence_top_at": "zone-boundary point k = (0.5, 0.5, −0.5)", "conduction_bottom_at": "zone-boundary point k = (0.5, 0.5, −0.5)", "least_direct_gap_eV": 1.25, "band_gap_with_spin_orbit_eV": null}, "ground_state": {"method": "r²SCAN+rVV10", "program": "dft", "energy_above_hull_meV_per_atom": 0, "band_gap_eV": 0.37, "band_gap_with_spin_orbit_eV": 0.13, "magnetic_order": "ferromagnetic", "kind_of_order_is_decided_in_this_method": false}, "notes_on_the_results": {"notes": ["Both edges belong to the majority spin.", "The remaining notes are on the crystal's structure and ground state.", "The magnetic order is undecided, since the lowest states are too close to rank with confidence.", "The gap depends on the order: in r²SCAN+rVV10 and on the same k-points, another state, with opposed spins and no net moment, has a gap that is 0.09 eV wider.", "The magnetic order is in doubt, since the runs that ranked the orders may have filled the orbitals differently."]}, "run_times": {"this_property": ["HSE06 single point with band energies, 2 runs (8 atoms, 30 k-points, bands at 6 k-points, spin-polarised): 5.2 to 14 min each on 16 vCPUs (Intel Xeon).", "PBEsol+U single point, 2 runs (8 atoms, 12 k-points, spin-polarised): 13 to 89 s each on 4 vCPUs (Intel Xeon).", "PBEsol+U search for the lowest filling of the orbitals (8 atoms, 12 k-points, spin-polarised, light settings): 43 s on 4 vCPUs (Intel Xeon).", "Together these used 5.3 vCPU-hours."]}}